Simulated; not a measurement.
{"formula": "C17H17ClN2O3", "space_group": "P-1", "property": "point defect", "of": {"defect": "S on O's site", "site": ["O", "2i", 0.1271, 0.0579, 0.2573]}, "method": {"name": "DD-RSH-CAM supercell at one k-point, with the atoms held where r²SCAN+rVV10 left them after a search in PBEsol, and corrected for its size", "program": "VASP 6.6.1, with our DFT code for the band gap and the permittivities, and pydefect 0.10.1 for the correction"}, "notes": ["Charges from +2 to −4 were calculated, in a supercell of 160 atoms whose images lie 10.7 Å apart. There, at one mean-value k-point, away from Γ, VASP relaxed 26 defect structures with PBEsol, and then, with r²SCAN+rVV10, the best at each charge that the defect held. A relaxation stops, often at its first step in the second functional, once it is predicted to gain under 4 meV more in the first or 8 meV in the second, and that gain is counted. One that runs out of steps may have up to 50 meV left. The size correction (after Kumagai and Oba) uses a static permittivity of 3.1 to 3.6 by axis. Of three sites it is on the one that is lowest at a charge of 0, by 0.05 and 0.82 eV in PBEsol. Its other charges were started only there, and on another site its levels may differ.", "An electron that might trap itself beside it wasn't sought. Only the nearest neighbours are listed, so longer bonds may be left out.", "In our tests on nine oxides of Zn, Cd or main-group metals, DD-RSH-CAM's gap was always wider than the measured one, by 0.7 eV on average. So this gap may be too wide, and levels may lie nearer one edge or both than is given.", "The remaining notes are on the crystal's structure and ground state.", "In a crystal of molecules, the gap in r²SCAN+rVV10 was typically 35 to 45% narrower than by G₀W₀ in our tests."], "caution": "Some of these results are doubtful; see the notes after them.", "structure": {"cell": {"a": 8.297, "b": 9.509, "c": 11.107, "alpha": 112.41, "beta": 97.36, "gamma": 106.4}, "sites": [["C", "2i", 0.0124, 0.4633, 0.2704], ["C", "2i", 0.1009, 0.9589, 0.3169], ["C", "2i", 0.0781, 0.1029, 0.6707], ["C", "2i", 0.1038, 0.5289, 0.8399], ["C", "2i", 0.1259, 0.2681, 0.6715], ["C", "2i", 0.1493, 0.6498, 0.9719], ["C", "2i", 0.1649, 0.3999, 0.8151], ["C", "2i", 0.1788, 0.8751, 0.6742], ["C", "2i", 0.1951, 0.0293, 0.665], ["C", "2i", 0.2527, 0.6448, 0.0776], ["C", "2i", 0.3127, 0.2299, 0.1803], ["C", "2i", 0.3006, 0.1063, 0.235], ["C", "2i", 0.2668, 0.3942, 0.922], ["C", "2i", 0.2786, 0.2976, 0.611], ["C", "2i", 0.311, 0.5158, 0.0527], ["C", "2i", 0.307, 0.4174, 0.5648], ["C", "2i", 0.3934, 0.2189, 0.6141], ["H", "2i", 0.0132, 0.2681, 0.6091], ["H", "2i", 0.0404, 0.3517, 0.2312], ["H", "2i", 0.0449, 0.533, 0.6456], ["H", "2i", 0.045, 0.8035, 0.661], ["H", "2i", 0.1001, 0.7486, 0.9914], ["H", "2i", 0.1368, 0.5654, 0.3114], ["H", "2i", 0.2083, 0.1826, 0.0887], ["H", "2i", 0.2378, 0.8042, 0.604], ["H", "2i", 0.3079, 0.3419, 0.2556], ["H", "2i", 0.2855, 0.7403, 0.179], ["H", "2i", 0.3148, 0.9961, 0.1647], ["H", "2i", 0.3139, 0.2943, 0.9033], ["H", "2i", 0.3976, 0.155, 0.3307], ["H", "2i", 0.4372, 0.2593, 0.155], ["H", "2i", 0.3915, 0.5101, 0.1343], ["H", "2i", 0.3867, 0.8263, 0.4136], ["H", "2i", 0.4094, 0.666, 0.4484], ["O", "2i", 0.1271, 0.0579, 0.2573], ["O", "2i", 0.2137, 0.9141, 0.3545], ["O", "2i", 0.3586, 0.0965, 0.6526], ["N", "2i", 0.3212, 0.5173, 0.5265], ["N", "2i", 0.4555, 0.755, 0.4183], ["Cl", "2i", 0.3004, 0.9232, 0.8412]], "relaxed_in": "r²SCAN+rVV10", "starting_structure": "a measured one from the Crystallography Open Database"}, "values": {"host_band_gap_eV": 5.26, "stable_charges": null, "transition_levels": [{"charges": "0/-2", "above_valence_band_eV": null, "below_conduction_band_eV": null}]}, "ground_state": {"method": "r²SCAN+rVV10", "program": "our DFT code", "energy_above_hull_meV_per_atom": 246, "magnetic_order": "none"}, "notes_on_the_results": {"notes": ["VASP then ran DD-RSH-CAM on five of the defect's structures and on the perfect cell, with the atoms held. Those are the states that were stable in r²SCAN or might become so, and the hybrid hasn't tested any other charge. The valence-band top is the perfect cell's highest level, moved by r²SCAN's step from its k-point to the true top, and the gap of 5.3 eV is DD-RSH-CAM's by our DFT code. DD-RSH-CAM's share of exact exchange falls from 100% at short range to 36% at long range, which is the inverse of the crystal's electronic permittivity, and is half way between at 0.4 Å.", "The study in r²SCAN has these doubts. At a charge of −3 the last electron lies on the host, is repelled by the defect, and is bound by less than the conduction-band bottom moves from r²SCAN to HSE06, so that charge isn't counted. At a charge of −1, but for the move of the conduction-band bottom to HSE06's, electrons are bound hardly more deeply than in the perfect crystal, if at all, and may lie on the host. So that charge isn't counted. Whether a charge more negative than 0 is stable isn't known, since that turns on an energy that this method can't give. The hybrid ran only on its structures, so a level beside a charge of −1 isn't settled here either.", "A charge of −4 isn't counted, since in r²SCAN the last carrier at −3 lies on the host, and is repelled by the defect.", "As the Fermi level rises through the gap, the defect's charge seems to go from 0 to −2, then −4. (0/−2) isn't settled, and came out 4.11 eV above the valence-band top and 1.15 eV below the conduction-band bottom. It takes more than one electron at once (negative U), and there the charge −1 lies 0.10 eV higher. (−2/−4) isn't settled, and came out 4.81 eV above the valence-band top and 0.45 eV below the conduction-band bottom. It takes more than one electron at once, but there the charge −3 lies 0.06 eV higher, so near that a negative U isn't shown. No positive state was found to be stable in the gap.", "Counting from the valence-band top, the study from r²SCAN+rVV10's energies, in HSE06's gap of 3.5 eV, has (0/−1) at 2.84 eV; (−1/−2) at 2.96 eV; (−2/−3) at 3.45 eV. That puts (0/−1) 0.64 eV, (−1/−2) 0.52 eV and (−2/−3) 0.03 eV below HSE06's conduction-band bottom. Not all of that study's levels are settled.", "At a charge of 0, it has 2 C at 1.74 to 1.81 Å, where O had 2 C at 1.33 to 1.47 Å, and lies 0.6 Å off the site, and 2 H atoms have moved 0.6 to 0.8 Å away from the defect's site. At a charge of −2, it has 2 C at 1.74 to 1.80 Å, where O had 2 C at 1.33 to 1.47 Å, and lies 0.6 Å off the site, and one Cl atom has moved 1.2 Å off its site. At a charge of −4, it has 2 C at 1.75 to 1.81 Å, where O had 2 C at 1.33 to 1.47 Å, and lies 0.5 Å off the site, and 2 Cl atoms have moved 1.1 Å off their sites.", "At a charge of −4, DD-RSH-CAM leaves a force of 1.4 eV/Å, net of any in the perfect cell, on an atom, so that state might gain up to some tenths of an eV by relaxing.", "The remaining notes are on the crystal's structure and ground state.", "The crystal's relaxation moved far from the starting structure.", "Its volume ends 8% smaller than in the measured structure from which it began. The calculation leaves out thermal and zero-point expansion."], "on_the_method": {"known_error": "This sort of defect wasn't checked systematically, but donors' levels deeper than 0.1 eV were 0.4 eV from measured ones on average, and anion vacancies' 0.2 eV."}}, "run_times": {"this_property": ["Our DFT code, r²SCAN DFPT permittivity and Born charges with their ground state (80 atoms, 36 k-points, further k-points of its own for the field's response): 85 s on 16 vCPUs (Intel Xeon).", "Our DFT code, RPA@r²SCAN dielectric matrix at one q-point with its ground state (80 atoms, 1 k-point, 3,126 empty bands, 100 eV screening cutoff): 2.2 min on 16 vCPUs (Intel Xeon).", "Our DFT code, DD-RSH-CAM single point (80 atoms, 12 k-points): 5.7 min on 32 vCPUs (Intel Xeon).", "Our DFT code, DD-RSH-CAM's screened stand-in single point with band energies (80 atoms, 12 k-points, bands at 3 k-points): 8.7 min on 32 vCPUs (Intel Xeon).", "Our DFT code, r²SCAN single point, 2 runs (80 atoms): 20 s (60 k-points) and 29 s (12 k-points) on 16 vCPUs.", "Our DFT code, r²SCAN single point with band energies, 3 runs (80 atoms): from 35 s (12 k-points, bands at 81 k-points) to 62 s (12 k-points, bands at 70 k-points) on 16 vCPUs, summing to 2.5 min.", "Our DFT code, HSE06 single point with band energies (80 atoms, 12 k-points, bands at 4 k-points): 6.3 min on 32 vCPUs (Intel Xeon).", "Our DFT code, r²SCAN DFPT Γ-point phonons, permittivity and Born charges with their ground state (80 atoms, 36 k-points, further k-points of its own for the field's response): 36 min on 16 vCPUs (Intel Xeon).", "pydefect, finite-size charge corrections, 29 runs: 2 to 4 s each on 4 vCPUs (AMD EPYC), summing to 70 s.", "Its runs, timed or not, include those on the perfect crystal, and the semilocal search for the defect's structures."]}}